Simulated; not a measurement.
{"title": "Co-reactant's ligand exchange, on hydroxylated bixbyite In₂O₃(111), with 3.4 bridging OH per nm²: first ZnEt₂ binds at O–H and loses Et as C₂H₆; and in this step H₂O replaces the grafted group's Et with OH, releasing C₂H₆", "sort": "co-reactant's ligand exchange", "process": "Steps of this sort occur in a co-reactant's half-cycle of atomic layer deposition. These molecules and this surface are one of many combinations that were calculated for comparison, and need not be a working process.", "equation": "O–ZnEt* + H₂O → O–Zn(OH)* + C₂H₆", "notation": "A star marks what is bound to the surface. The atoms before a grafted atom count the surface's hydrogens that its ligands have taken, and it may be bonded to more. Et is ethyl.", "surface": "hydroxylated bixbyite In₂O₃(111), with 3.4 bridging OH per nm², carrying the product of O–H* + ZnEt₂ → O–ZnEt* + C₂H₆. Its Zn atom is bonded to one O and one OH of the face's own", "molecules": ["ZnEt₂, diethylzinc (DEZ)", "H₂O, water", "C₂H₆, ethane"], "series": [{"series": "on several surfaces: first ZnEt₂ binds at X–H and loses Et as C₂H₆; and in this step H₂O replaces the grafted group's Et with OH, releasing C₂H₆", "what_changes": "the surface", "here": "hydroxylated bixbyite In₂O₃(111), with 3.4 bridging OH per nm²"}, {"series": "on hydroxylated bixbyite In₂O₃(111), with 3.4 bridging OH per nm²: first ZnL₂ binds at O–H and loses L as HL; and in this step H₂O replaces the grafted group's L with OH, releasing HL", "what_changes": "the ligand L", "here": "Et"}], "method": {"slab": "The slab was cut from the bulk crystal, with 3 trilayers, of which the lowest is held. Water was split on it, at places that were sought with the learned potential PET-MAD and ranked in r²SCAN+rVV10. Its back has the same ending, which is held too. The cell has r²SCAN+rVV10's own lattice constants. For this record DFT relaxed all but the 49 held atoms of the slab's 145 (In₄₈ZnC₂H₁₆O₇₈), in a periodic cell of 14.32 by 14.32 Å at 120° (1.78 nm²) that is 27.5 Å high.", "dft": "Plane-wave PAW DFT in our DFT code, with a cutoff of 540 eV (around which the plane waves fade out), the Γ point alone, Gaussian smearing of 0.01 eV and a dipole correction. Each gas is one molecule in a box, at the same cutoff. Structures were converged on r²SCAN+rVV10's own forces, to 0.03 eV/Å unless a doubt says otherwise, by our optimiser, in which a learned potential only chooses the next point. Each energy is then a single point with a search for lower electronic states, magnetic ones included. The values in HSE06-D3(BJ), rev-vdW-DF2, RPBE and ωB97M-V are such single points on r²SCAN+rVV10's structures, and not those methods' own minima or saddles. RPBE has no dispersion term, so can put a state that dispersion binds, as it does a large adsorbed molecule, far too high.", "search": "Paths were searched with the potential PET-MAD (PET-MAD-S 1.6, learned from r²SCAN without spin), with D3(BJ) added. From 2 choices of reacting atoms it relaxed 224 poses with the bonds half made, tried to climb from 32 of them to saddles, and drove the bonds from 20 other starts, and found 47 paths, repeats included. The choices were of these sorts: at the grafted Zn, with the molecule's hydrogen going straight to the Et; at the grafted Zn, with the molecule's proton passed on by an OH bonded to one In and one Zn. A second learned potential made 176 further searches for saddles and relaxed 200 poses of the adsorbed gas. The path that is given began as the second potential's proposal. 6 of the lowest paths were then tried in DFT. The record gives one that runs downhill from the gas if there is one, and otherwise the lowest, preferring those without side reactions. Each saddle has a negative curvature in DFT, and was followed down on both sides. A lower path, or another reaction altogether, may exist. Any barrier between the gas and the path's start wasn't searched for in DFT.", "zero_point_terms": "They are harmonic, from the vibrations of 14 atoms at and around the reacting bonds, with all the others held. Each is for r²SCAN+rVV10's own states, and needn't suit a method whose value is between others.", "warnings": "The optimiser's points go through the program's interface for dynamics, which can warn of a trajectory's energy whenever the search jumps to an unrelated structure. A real change of electronic state at a given structure shows against its single point, and is then listed as a doubt."}, "known_errors": ["This sort of step missed our check against measurements. Against 4 measured apparent activation energies, of silanes with silica's OH and of water with Al–CH₃, with zero-point terms added, r²SCAN+rVV10 was off by 0.27 eV on average (31% of their mean size), and too low in 2. On the same structures the error was 0.26 eV (30%) in HSE06-D3(BJ), 0.28 eV (33%) in rev-vdW-DF2, 0.48 eV (56%) in RPBE. Of 5 differences over 0.3 eV between those cases, r²SCAN+rVV10 had the right sign in 3, and was off by 0.45 eV (55%) on average. One reference was measured in supercritical CO₂, and one is our slope through two measured rates. No barrier of a metal precursor, or on a nitride, was checked. As a rough test of energies, one molecule's ligand exchanges in r²SCAN+rVV10 released this share of a whole cycle's measured heat, which includes the film's condensation: 72% for Al₂O₃.", "In 97 random steps of this kind, searched with one potential, a second search with twice the tries found a path more than 0.1 eV lower, or one with no barrier, in 16, where barriers averaged 0.9 eV. Three slower ones hadn't ended, and neither search can find a mechanism that wasn't among its routes.", "On our structures, mostly of non-metals, VASP's single points repeated 133 of r²SCAN+rVV10's barriers to 0.008 eV on average (1% of their mean size), and 159 reaction energies to 0.012 eV (1%). A finer k-mesh moved such values by under 0.01 eV on average (under 1%), and by 0.17 eV at most.", "Energies are electronic ones, extrapolated to no smearing, with no zero-point, thermal or entropy terms and no spin–orbit coupling. They hold for this slab and coverage, and the slab's size wasn't varied for this case."], "reacting_bonds": {"site_and_mechanism": "at the grafted Zn, with the molecule's hydrogen going straight to the Et", "bonds_to_form": ["H147–C140", "Zn138–O146"], "bonds_to_break": ["O146–H147", "Zn138–C140"]}, "outcome": "One saddle was found on the path.", "values": [{"quantity": "barrier", "definition": "The energy of the saddle less that of the adsorbed complex. The path itself starts 0.04 eV above the latter, and no barrier between those two was calculated.", "eV": {"r²SCAN+rVV10": 1.23, "HSE06-D3(BJ)": 1.37, "rev-vdW-DF2": 1.35, "RPBE": 1.6, "ωB97M-V": 1.38}, "agreement": "The slab's 4 methods with dispersion span 0.15 eV, or 12% of r²SCAN+rVV10's value.", "zero_point_term_to_add_eV": {"r²SCAN+rVV10": -0.15}}, {"quantity": "saddle's energy from the gas", "definition": "The energy of the saddle less that of the reactants apart. It's negative where the saddle lies below the gas's level.", "eV": {"r²SCAN+rVV10": 0.14, "HSE06-D3(BJ)": 0.35, "rev-vdW-DF2": 0.43, "RPBE": 1.13, "ωB97M-V": 0.35}, "agreement": "The slab's 4 methods with dispersion agree on the sign, and span 0.29 eV, or 207% of r²SCAN+rVV10's value. RPBE, without dispersion, has the same sign as r²SCAN+rVV10.", "zero_point_term_to_add_eV": {"r²SCAN+rVV10": -0.02}}, {"quantity": "reverse barrier", "definition": "The energy of the saddle less that of the path's end.", "eV": {"r²SCAN+rVV10": 1.01, "HSE06-D3(BJ)": 1.04, "rev-vdW-DF2": 0.93, "RPBE": 1.05, "ωB97M-V": 1.14}, "agreement": "The slab's 4 methods with dispersion span 0.21 eV, or 21% of r²SCAN+rVV10's value.", "zero_point_term_to_add_eV": {"r²SCAN+rVV10": -0.13}}, {"quantity": "adsorption energy", "definition": "The energy of the adsorbed complex less that of the reactants apart. It's negative where the gas binds, before it reacts. Only places near the reacting sites were searched.", "eV": {"r²SCAN+rVV10": -1.09, "HSE06-D3(BJ)": -1.02, "rev-vdW-DF2": -0.92, "RPBE": -0.47, "ωB97M-V": -1.02}, "agreement": "The slab's 4 methods with dispersion agree on the sign, and span 0.17 eV, or 16% of r²SCAN+rVV10's value. RPBE, without dispersion, has the same sign as r²SCAN+rVV10.", "zero_point_term_to_add_eV": {"r²SCAN+rVV10": 0.13}}, {"quantity": "reaction energy", "definition": "The energy of the products apart less that of the reactants apart. It's negative where the step releases energy. The surface after was relaxed from this path's end, and may not be in its lowest form.", "eV": {"r²SCAN+rVV10": -0.47, "HSE06-D3(BJ)": -0.28, "rev-vdW-DF2": -0.2, "RPBE": 0.01, "ωB97M-V": -0.42}, "agreement": "The slab's 4 methods with dispersion agree on the sign, and span 0.27 eV, or 57% of r²SCAN+rVV10's value.", "zero_point_term_to_add_eV": {"r²SCAN+rVV10": 0.09}}, {"quantity": "reaction energy to the lowest product found", "definition": "The same equation's energy, to the lowest product of a separate search over sites and conformers, which a learned potential proposed and DFT relaxed. No path to that product was calculated. This case's series take this value. Its route or site, before it relaxed: at the grafted Zn, with the molecule's hydrogen going straight to the Et. In it Zn138 is bonded to O146, O130 and O128; O146 is bonded to H148 and Zn138.", "eV": {"r²SCAN+rVV10": -0.68, "HSE06-D3(BJ)": -0.59, "rev-vdW-DF2": -0.6, "RPBE": -0.65, "ωB97M-V": -0.63}, "agreement": "The slab's 4 methods with dispersion agree on the sign, and span 0.09 eV, or 13% of r²SCAN+rVV10's value. RPBE, without dispersion, has the same sign as r²SCAN+rVV10."}, {"quantity": "reaction energy before anything leaves", "definition": "The energy of the path's end less that of the reactants apart.", "eV": {"r²SCAN+rVV10": -0.87, "HSE06-D3(BJ)": -0.69, "rev-vdW-DF2": -0.5, "RPBE": 0.08, "ωB97M-V": -0.79}, "agreement": "The slab's 4 methods with dispersion agree on the sign, and span 0.37 eV, or 43% of r²SCAN+rVV10's value. RPBE, without dispersion, has the opposite sign to r²SCAN+rVV10.", "zero_point_term_to_add_eV": {"r²SCAN+rVV10": 0.11}}, {"quantity": "desorption energy of what leaves", "definition": "The energy of the products apart less that of the path's end. It includes the surface's relaxation afterwards, and no barrier to it was searched for.", "eV": {"r²SCAN+rVV10": 0.4, "HSE06-D3(BJ)": 0.41, "rev-vdW-DF2": 0.3, "RPBE": -0.07, "ωB97M-V": 0.37}, "agreement": "The slab's 4 methods with dispersion agree on the sign, and span 0.11 eV, or 27% of r²SCAN+rVV10's value. RPBE, without dispersion, has the opposite sign to r²SCAN+rVV10.", "zero_point_term_to_add_eV": {"r²SCAN+rVV10": -0.03}}], "rate_constants": {"about": "log₁₀ of rates in s⁻¹ over one saddle at one site, by harmonic transition-state theory. Each takes its method's energies, and r²SCAN+rVV10's quantum vibrations of the atoms that the zero-point terms cover, with those under 50 cm⁻¹ raised to that. The spread is that of the methods with dispersion. It isn't the whole error, since tunnelling, other paths, anharmonic motion and the other atoms' entropy are left out. None is given where a barrier is too low for the theory, or from a molecule that the method binds by under 3kT. They haven't been checked against measurements, and aren't rates of growth or etching.", "tables": [{"of": "From the gas over the saddle. It's for a free site and an ideal gas at 1 Torr, and holds while adsorbed molecules mostly desorb again. None is given where they would mostly fill the site.", "rates": [{"celsius": 100, "log10_per_second": {"r²SCAN+rVV10": null, "HSE06-D3(BJ)": null, "rev-vdW-DF2": -3.8, "RPBE": -13.2, "ωB97M-V": null}}, {"celsius": 200, "log10_per_second": {"r²SCAN+rVV10": 0.5, "HSE06-D3(BJ)": -1.8, "rev-vdW-DF2": -2.6, "RPBE": -10.1, "ωB97M-V": -1.8}, "spread_in_decades": 3.1}, {"celsius": 300, "log10_per_second": {"r²SCAN+rVV10": 0.7, "HSE06-D3(BJ)": -1.2, "rev-vdW-DF2": -1.9, "RPBE": -8.0, "ωB97M-V": -1.2}, "spread_in_decades": 2.6}, {"celsius": 400, "log10_per_second": {"r²SCAN+rVV10": 0.9, "HSE06-D3(BJ)": -0.7, "rev-vdW-DF2": -1.4, "RPBE": -6.6, "ωB97M-V": -0.7}, "spread_in_decades": 2.3}]}, {"of": "From the adsorbed complex over the saddle. The molecule can desorb instead, so this doesn't rank gases by how readily they react.", "rates": [{"celsius": 100, "log10_per_second": {"r²SCAN+rVV10": -2.1, "HSE06-D3(BJ)": -4.0, "rev-vdW-DF2": -3.7, "RPBE": -7.1, "ωB97M-V": -4.1}, "spread_in_decades": 2.0}, {"celsius": 200, "log10_per_second": {"r²SCAN+rVV10": 1.0, "HSE06-D3(BJ)": -0.4, "rev-vdW-DF2": -0.2, "RPBE": -2.9, "ωB97M-V": -0.5}, "spread_in_decades": 1.5}, {"celsius": 300, "log10_per_second": {"r²SCAN+rVV10": 3.1, "HSE06-D3(BJ)": 1.9, "rev-vdW-DF2": 2.1, "RPBE": -0.2, "ωB97M-V": 1.8}, "spread_in_decades": 1.3}, {"celsius": 400, "log10_per_second": {"r²SCAN+rVV10": 4.6, "HSE06-D3(BJ)": 3.6, "rev-vdW-DF2": 3.7, "RPBE": 1.8, "ωB97M-V": 3.5}, "spread_in_decades": 1.1}]}, {"of": "Backwards from the path's end over the saddle. The molecule can desorb instead, so this doesn't rank gases by how readily they react.", "rates": [{"celsius": 100, "log10_per_second": {"r²SCAN+rVV10": 0.1, "HSE06-D3(BJ)": -0.2, "rev-vdW-DF2": 1.2, "RPBE": null, "ωB97M-V": -1.7}, "spread_in_decades": 2.9}, {"celsius": 200, "log10_per_second": {"r²SCAN+rVV10": 2.7, "HSE06-D3(BJ)": 2.4, "rev-vdW-DF2": 3.5, "RPBE": null, "ωB97M-V": 1.2}, "spread_in_decades": 2.3}, {"celsius": 300, "log10_per_second": {"r²SCAN+rVV10": 4.3, "HSE06-D3(BJ)": 4.1, "rev-vdW-DF2": 5.0, "RPBE": null, "ωB97M-V": 3.1}, "spread_in_decades": 1.9}, {"celsius": 400, "log10_per_second": {"r²SCAN+rVV10": 5.5, "HSE06-D3(BJ)": 5.3, "rev-vdW-DF2": 6.0, "RPBE": null, "ωB97M-V": 4.5}, "spread_in_decades": 1.5}]}]}, "states": {"about": "All of these are r²SCAN+rVV10's, unless a key names another method. An atom's number is its place in the cell, and a bonded neighbour is any atom within about 1.3 times the sum of the covalent radii, which at a saddle can be a mere contact. Energies count from the surface before the step, with any arriving gas far away. An imaginary wavenumber is from DFT's curvature along a direction that the optimiser's model gave, so its size is a lower limit. Stiff vibrations are the harmonic ones above 1300 cm⁻¹, of the atoms around the reacting bonds alone. A slab's gap and edges are those of the whole thin slab at its k-points, surface states and underside included, so they aren't the material's own. Where a molecule has no bound empty level, its LUMO is a state of its box. The dipole is the whole cell's, and is positive where its positive end is on top.", "in_order": [{"state": "the surface before the step", "is": "a minimum", "lengths_Å": {"Zn138–C140": 1.94}, "bonded_neighbours_Å": {"Zn138": "C140 1.94, O128 1.94, O130 1.95", "C140": "H145 1.09, H144 1.09, C139 1.53, Zn138 1.94"}, "bader_charges_e": {"Zn138": 1.02, "C140": -0.27}, "gap_eV": {"r²SCAN+rVV10": 1.54, "HSE06-D3(BJ)": 2.37}, "band_edges_from_the_vacuum_eV": {"r²SCAN+rVV10": {"highest_filled": -5.84, "lowest_empty": -4.29}, "HSE06-D3(BJ)": {"highest_filled": -6.39, "lowest_empty": -4.02}}, "dipole_e_Å": -0.29}, {"state": "the arriving gas", "is": "a molecule of H₂O", "lengths_Å": {"O146–H147": 0.96}, "stiff_vibrations_per_cm": [1642, 3811, 3913], "bonded_neighbours_Å": {"O146": "H147 0.96, H148 0.96", "H147": "O146 0.96"}, "bader_charges_e": {"O146": -1.13, "H147": 0.57}, "homo_lumo_gap_eV": {"r²SCAN+rVV10": 7.22, "HSE06-D3(BJ)": 7.97}}, {"state": "the adsorbed complex", "is": "a minimum off the path, the lowest that was found with the gas whole, which may lie at another site", "energy_eV": -1.09, "lengths_Å": {"O146–H147": 0.98, "O146–In104": 2.3, "H147–In104": 2.45}, "bonded_neighbours_Å": {"In104": "O99 2.12, O119 2.16, O101 2.19, O96 2.21, O80 2.22, O146 2.30", "O146": "H147 0.98, H148 0.99, In104 2.30", "H147": "O146 0.98"}, "bader_charges_e": {"In104": 1.95, "O146": -1.24, "H147": 0.61, "sum over the atoms from the gas": 0.01}, "gap_eV": {"r²SCAN+rVV10": 1.74, "HSE06-D3(BJ)": 2.72}, "dipole_e_Å": -0.19, "other_bonds_since_the_reactants": "In104–O146 formed"}, {"state": "the path's start", "is": "a minimum", "energy_eV": -1.06, "lengths_Å": {"H147–C140": 3.46, "Zn138–O146": 3.42, "O146–H147": 0.97, "Zn138–C140": 1.93}, "other_bonds_since_the_reactants": "In104–O146 formed"}, {"state": "the saddle", "is": "a saddle", "energy_eV": 0.14, "lengths_Å": {"H147–C140": 1.35, "Zn138–O146": 2.55, "O146–H147": 1.34, "Zn138–C140": 2.09}, "angles_deg": {"O146–H147–C140": 173, "Zn138–C140–H147": 60, "H147–O146–Zn138": 43, "C140–Zn138–O146": 70}, "imaginary_wavenumber_per_cm": 1097, "bonded_neighbours_Å": {"Zn138": "H147 1.82, O128 1.88, O130 1.94, C140 2.09", "C140": "H144 1.09, H145 1.11, H147 1.35, C139 1.53, Zn138 2.09", "O146": "H148 0.96, In104 2.18", "H147": "C140 1.35, Zn138 1.82"}, "bader_charges_e": {"Zn138": 1.21, "C140": -0.36, "O146": -1.21, "H147": 0.39}, "gap_eV": {"r²SCAN+rVV10": 1.75, "HSE06-D3(BJ)": 2.72}, "dipole_e_Å": 0.17, "other_bonds_since_the_reactants": "In104–O146 formed"}, {"state": "the path's end", "is": "a minimum", "energy_eV": -0.87, "lengths_Å": {"H147–C140": 1.1, "Zn138–O146": 1.93, "O146–H147": 2.49, "Zn138–C140": 2.61}, "bonded_neighbours_Å": {"Zn138": "O146 1.93, O128 1.93, O130 1.96", "C140": "H144 1.09, H147 1.10, H145 1.10, C139 1.52", "O146": "H148 0.97, Zn138 1.93, In104 2.21", "H147": "C140 1.10"}, "bader_charges_e": {"Zn138": 1.29, "C140": -0.01, "O146": -1.21, "H147": 0.0}, "gap_eV": {"r²SCAN+rVV10": 1.73, "HSE06-D3(BJ)": 2.7}, "dipole_e_Å": 0.1, "other_bonds_since_the_reactants": "In104–O146 formed"}, {"state": "the surface after the step", "is": "a minimum", "lengths_Å": {"Zn138–O146": 1.89}, "stiff_vibrations_per_cm": [3768, 3798], "bonded_neighbours_Å": {"Zn138": "O146 1.89, O128 1.89, O130 1.97", "O146": "H148 0.97, Zn138 1.89, In104 2.24"}, "bader_charges_e": {"Zn138": 1.27, "O146": -1.19}, "gap_eV": {"r²SCAN+rVV10": 1.7, "HSE06-D3(BJ)": 2.67}, "band_edges_from_the_vacuum_eV": {"r²SCAN+rVV10": {"highest_filled": -5.8, "lowest_empty": -4.1}, "HSE06-D3(BJ)": {"highest_filled": -6.46, "lowest_empty": -3.78}}, "dipole_e_Å": -0.09, "other_bonds_since_the_reactants": "In104–O146 formed"}, {"state": "the leaving gas", "is": "a molecule of C₂H₆", "lengths_Å": {"H147–C140": 1.09}, "bonded_neighbours_Å": {"C140": "H145 1.09, H147 1.09, H144 1.09, C139 1.52", "H147": "C140 1.09"}, "bader_charges_e": {"C140": 0.06, "H147": -0.02}, "homo_lumo_gap_eV": {"r²SCAN+rVV10": 8.37, "HSE06-D3(BJ)": 8.77}}]}, "structures": {"about": "Positions in Å of the reacting groups and the atoms that hold them, with the vacuum along +z. The slab is periodic in its plane, so two bonded atoms may be printed a cell apart. The minima and saddles are r²SCAN+rVV10's.", "the path's start": "In104 2.08 9.11 14.00; O128 5.55 11.40 15.30; O130 3.09 11.87 16.38; Zn138 4.89 11.04 17.02; C139 5.30 8.56 18.43; C140 5.08 10.06 18.68; H141 6.19 8.38 17.82; H142 5.42 8.01 19.37; H143 4.47 8.10 17.90; H144 4.18 10.22 19.28; H145 5.91 10.47 19.26; O146 1.95 9.47 16.25; H147 2.73 8.91 16.40; H148 2.27 10.40 16.40", "the saddle": "In104 2.10 9.11 14.08; O128 5.50 11.30 15.36; O130 2.99 12.26 16.38; Zn138 4.24 10.79 16.65; C139 4.41 7.84 17.83; C140 3.98 9.29 18.07; H141 5.19 7.78 17.08; H142 4.77 7.38 18.75; H143 3.56 7.26 17.46; H144 3.24 9.38 18.88; H145 4.84 9.86 18.46; O146 2.05 9.55 16.21; H147 3.05 9.49 17.11; H148 1.49 10.30 16.44", "the path's end": "In104 2.11 9.11 14.08; O128 5.44 11.24 15.37; O130 2.95 12.37 16.36; Zn138 3.90 10.66 16.38; C139 5.79 8.17 18.24; C140 4.91 9.40 18.42; H141 5.98 7.98 17.18; H142 6.75 8.30 18.74; H143 5.30 7.29 18.67; H144 4.74 9.66 19.47; H145 5.39 10.28 17.96; O146 2.25 9.69 16.20; H147 3.91 9.21 18.00; H148 1.58 10.34 16.43"}, "run_times": ["search for the lowest product with the learned potential PET-MAD and D3(BJ), 2 runs (148 to 153 atoms): 776 to 797 s each on 16 vCPUs (AMD EPYC).", "first guesses at the step's saddles with the learned potential PET-MAD and D3(BJ), 2 runs (148 to 153 atoms): 641 to 708 s each on 16 vCPUs (AMD EPYC).", "relaxations with a learned potential, and not DFT, 3 runs (140 to 148 atoms): 38 to 49 s each on one shared H100.", "checks of the proposed structures with the learned potential PET-MAD and D3(BJ), 3 runs (148 to 153 atoms): 53 to 388 s each on 8 vCPUs (AMD EPYC, Intel Xeon).", "r²SCAN+rVV10 relaxation in our DFT code, with the learned potential PET-MAD choosing the steps, 18 runs (138 to 148 atoms): 49 to 221 s each on 16 vCPUs (AMD EPYC, Intel Xeon).", "r²SCAN+rVV10 single point in our DFT code, with a search for lower electronic states, 21 runs (138 to 148 atoms): 71 to 293 s each on 16 vCPUs (AMD EPYC, AMD EPYC 9755, Intel Xeon).", "r²SCAN+rVV10 relaxation of a molecule in our DFT code, with the learned potential PET-MAD choosing the steps, 4 runs (3 to 15 atoms): 12 to 59 s each on 8 vCPUs (AMD EPYC, Intel Xeon).", "r²SCAN+rVV10 single point of a molecule in our DFT code, with a search for lower electronic states, 4 runs (3 to 15 atoms): 15 to 61 s each on 8 vCPUs (AMD EPYC, Intel Xeon).", "search for the step's paths with the learned potential PET-MAD and D3(BJ) (148 atoms): 6,557 s on 16 vCPUs (AMD EPYC).", "searches for saddles and their ends with a learned potential, and not DFT, 3 runs (148 atoms): 28 to 396 s each on one shared H100.", "turning groups about their bonds, with no energies: 2 s on 4 vCPUs (AMD EPYC).", "r²SCAN+rVV10 search for saddles and their ends in our DFT code, with the learned potential PET-MAD choosing the steps (148 atoms): 2,038 s on 16 vCPUs (Intel Xeon).", "rev-vdW-DF2 single point in our DFT code, with a search for lower electronic states, 2 runs (140 to 145 atoms): 106 to 113 s each on 16 vCPUs (AMD EPYC).", "RPBE single point in our DFT code, with a search for lower electronic states, 2 runs (140 to 145 atoms): 61 to 123 s each on 16 vCPUs (AMD EPYC, Intel Xeon).", "HSE06-D3(BJ) single point in our DFT code, with a search for lower electronic states, 2 runs (140 to 145 atoms): 19 to 21 s each on one H100.", "ωB97M-V single point in our DFT code, with a search for lower electronic states, 2 runs (140 to 145 atoms): 40 to 41 s each on one H100.", "rev-vdW-DF2 single point of a molecule in our DFT code, with a search for lower electronic states, 2 runs (3 to 8 atoms): 11 to 24 s each on 8 vCPUs (AMD EPYC, Intel Xeon).", "RPBE single point of a molecule in our DFT code, with a search for lower electronic states, 2 runs (3 to 8 atoms): 6 to 13 s each on 8 vCPUs (AMD EPYC, Intel Xeon).", "HSE06-D3(BJ) single point of a molecule in our DFT code, with a search for lower electronic states, 2 runs (3 to 8 atoms): 12 to 50 s each on 8 vCPUs (AMD EPYC, Intel Xeon).", "ωB97M-V single point of a molecule in our DFT code, with a search for lower electronic states, 2 runs (3 to 8 atoms): 34 to 104 s each on 8 vCPUs (AMD EPYC, Intel Xeon).", "rev-vdW-DF2 single points on 4 structures in our DFT code, with a search for lower electronic states (148 atoms): 455 s on 16 vCPUs (Intel Xeon 6975P-C).", "RPBE single points on 4 structures in our DFT code, with a search for lower electronic states (148 atoms): 657 s on 16 vCPUs (Intel Xeon).", "HSE06-D3(BJ) single points on 4 structures in our DFT code, with a search for lower electronic states (148 atoms): 75 s on one H100.", "ωB97M-V single points on 4 structures in our DFT code, with a search for lower electronic states (148 atoms): 158 s on one H100.", "r²SCAN+rVV10 force constants by finite differences in our DFT code, 5 runs (140 to 148 atoms): 1,102 to 1,975 s each on 16 vCPUs (AMD EPYC, Intel Xeon, Intel Xeon 6975P-C).", "r²SCAN+rVV10 force constants by finite differences in our DFT code, 2 runs (3 to 8 atoms): 35 to 344 s each on 8 vCPUs (AMD EPYC, Intel Xeon)."]}